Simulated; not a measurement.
{"formula": "La2Sb2O7", "space_group": "P1", "property": "orbital make-up of the electronic states", "method": {"name": "r²SCAN, with Löwdin's projections of the states", "program": "our DFT code", "known_error": "In our tests on 61 crystals, our DFT code and VASP agreed within 0.05 eV on a centre and 1 point on a share nine times in ten, but another choice of orbitals often changes a share by 10 to 60% of itself, and typically moves a centre by 0.1 eV, or by 0.3 for an early metal's d and 0.7 for a metal's p."}, "notes": ["Our DFT code projects the states on free atoms' orbitals, made orthogonal by Löwdin's method, and our own script averages over energy, so counts and shares are approximate.", "A shell's centre is the mean energy of the middle 80% of its filled states, over all its element's atoms, and its marks are the means around their 10% and 90% points. Its count includes its share of the bonds, so a formally empty shell has one too.", "What a shell has below the lowest energy that is counted, as in the 2s bands of N, O and F, is left out, so its count can be short.", "Energies are from the valence-band top, and states are counted down to −12 eV, or −17 for Sb 5s. A shell may have gaps between its marks, so its centre is a mean and needn't be a level. Weight in a distant band can pull a mark far out, and the centre too.", "The shares of the highest filled and the lowest empty state are means over any states that are degenerate with them. Those within 0.3 eV can differ, since a flatter band nearby can outweigh that state.", "The rest of the states lies in shells that aren't named, such as most elements' outer s, or in no orbital, as between the atoms. Most metals' empty p shells aren't projected on, so their neighbours' counts and shares take in part of that weight.", "The d shell of La is wide enough to take in part of the neighbours' states, so its weight in the filled states can be too high.", "The f shell of La is empty in the free atom, so its count is mixed in from other states, and its weight in the filled states depends much on the projection.", "These states are calculated without spin–orbit coupling, which would split Sb 5p.", "The remaining notes are on the crystal's structure and ground state.", "The gap in r²SCAN is typically 20 to 30% too narrow, by our tests."], "structure": {"cell": {"a": 3.983, "b": 6.717, "c": 6.723, "alpha": 67.55, "beta": 89.4, "gamma": 89.16}, "sites": [["La", "1a", 0, 0, 0], ["La", "1a", 0.4742, 1.0133, 0.4867], ["Sb", "1a", 0.6052, 0.5113, 0.0376], ["Sb", "1a", 0.9685, 0.5197, 0.5273], ["O", "1a", 0.4677, 0.536, 0.5284], ["O", "1a", 0.4955, 0.077, 0.125], ["O", "1a", 0.5267, 0.8167, 0.8637], ["O", "1a", 0.9572, 0.4474, 0.8488], ["O", "1a", 0.9695, 0.5961, 0.2044], ["O", "1a", 0.9776, 0.8335, 0.4511], ["O", "1a", 0.978, 0.2077, 0.5879]], "relaxed_in": "r²SCAN", "starting_structure": "a calculated one from the Alexandria database"}, "values": {"filled_shells": {"La 5d": {"electrons_per_atom": 1.1, "centre_eV": -3.02, "lower_mark_eV": -5.0, "upper_mark_eV": -1.5}, "La 4f": {"electrons_per_atom": 0.2, "centre_eV": -2.01, "lower_mark_eV": -3.9, "upper_mark_eV": -0.9}, "Sb 5s": {"electrons_per_atom": 1.1, "centre_eV": -7.06, "lower_mark_eV": -9.6, "upper_mark_eV": -0.4}, "Sb 5p": {"electrons_per_atom": 1.3, "centre_eV": -4.5, "lower_mark_eV": -6.4, "upper_mark_eV": -1.6}, "O 2p": {"electrons_per_atom": 4.9, "centre_eV": -2.78, "lower_mark_eV": -5.7, "upper_mark_eV": -1.3}}, "shares_within_0.3_eV_of_the_valence_band_top_percent": {"O 2p": 61, "Sb 5s": 20, "Sb 5p": 11, "La 5d": 4, "La 4f": 2, "the rest": 3}, "shares_within_0.3_eV_of_the_conduction_band_bottom_percent": {"Sb 5s": 36, "O 2p": 23, "La 5d": 17, "Sb 5p": 8, "La 4f": 2, "the rest": 14}, "shares_of_the_highest_filled_state_percent": {"O 2p": 63, "Sb 5s": 20, "Sb 5p": 11, "La 5d": 2, "La 4f": 2, "the rest": 2}, "shares_of_the_lowest_empty_state_percent": {"Sb 5s": 36, "O 2p": 21, "La 5d": 20, "Sb 5p": 8, "La 4f": 1, "the rest": 15}}, "ground_state": {"method": "r²SCAN", "program": "our DFT code", "energy_above_hull_meV_per_atom": 76, "magnetic_order": "none"}, "run_times": {"this_property": ["Our DFT code, r²SCAN single point with density of states (11 atoms, 112 k-points, 1,134-point k-mesh for the density of states): 51 s on 16 vCPUs (AMD EPYC)."]}}